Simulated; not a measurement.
{"formula": "Ba2Zn2GeSi", "space_group": "P-6m2", "property": "electric field gradients and quadrupole couplings", "method": {"name": "r²SCAN", "program": "dft", "known_error": "In our tests on 74 crystals, 83 quadrupole couplings of various elements lay typically 10% from the measured ones, and within 25% four times in five, though small ones can be far off."}, "notes": ["The gradients are for atoms at rest. Vzz is the tensor's principal value of largest size. A coupling is the size of eQVzz/h, for the isotope's tabulated quadrupole moment Q (Stone, IAEA, INDC(NDS)-0833, 2021). A site's number counts its element's sites in the structure's order."], "caution": "Some of these results are doubtful; see the notes after them.", "values": {"sites": {"Ba": {"Vzz_1e21_V_per_m2": -6.3, "asymmetry": 0.0, "isotope": "137Ba", "quadrupole_coupling_size_MHz": 36.0, "highest_NQR_line_MHz": 18.0}, "Zn1": {"Vzz_1e21_V_per_m2": 11.4, "asymmetry": 0.0, "Vzz_axis": "along c", "isotope": "67Zn", "quadrupole_coupling_size_MHz": 33.5, "highest_NQR_line_MHz": 10.1}, "Zn2": {"Vzz_1e21_V_per_m2": 10.6, "asymmetry": 0.0, "Vzz_axis": "along c", "isotope": "67Zn", "quadrupole_coupling_size_MHz": 31.2, "highest_NQR_line_MHz": 9.37}, "Ge": {"Vzz_1e21_V_per_m2": -3.53, "asymmetry": 0.0, "isotope": "73Ge", "quadrupole_coupling_size_MHz": 16.7, "highest_NQR_line_MHz": 2.79}, "Si": {"Vzz_1e21_V_per_m2": -1.38, "asymmetry": 0.0}}}, "structure": {"cell": {"a": 4.386, "c": 9.82}, "sites": [["Ba", "2g", 0, 0, 0.2483], ["Zn", "1c", "1/3", "2/3", 0], ["Zn", "1f", "2/3", "1/3", 0.5], ["Ge", "1d", "1/3", "2/3", 0.5], ["Si", "1e", "2/3", "1/3", 0]], "relaxed_in": "r²SCAN", "starting_structure": "a calculated one from the Open Quantum Materials Database"}, "ground_state": {"method": "r²SCAN", "program": "dft", "energy_above_hull_meV_per_atom": 1, "magnetic_order": "none"}, "notes_on_the_results": {"notes": ["At Ba, Ge and Si, a coarser mesh of k-points may change the gradient by up to a quarter, or by 0.04 × 10²¹ V/m² where it is small."]}, "run_times": {"this_property": ["r²SCAN single point with electric field gradients (6 atoms, 3,249 k-points): 13 s on 16 vCPUs (AMD EPYC).", "r²SCAN single point with electric field gradients (6 atoms, 1,575 k-points): 28 s on 4 vCPUs (AMD EPYC).", "Together these used 5.3 vCPU-minutes."]}}